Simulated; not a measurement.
{"formula": "Ba5In4Te4S7", "space_group": "Imm2", "property": "Seebeck coefficient against doping and temperature", "of": {"carriers": "holes"}, "method": {"name": "Boltzmann equation at a constant relaxation time, on HSE06's bands with spin–orbit coupling, as our own script fitted them to its levels and r²SCAN's", "program": "The DFT code and BoltzTraP2 26.3.1", "known_error": "In our only tests with gaps over 1 eV in r²SCAN, on three oxides and TiCoSb, whose gaps reach 2.2 eV, it fell short of all 14 measured coefficients, typically by a third. Our checks add no k-points between the lines that a note describes, so a value can occasionally be off by several times what they show, above all where many bands cross near an edge, as in a supercell."}, "notes": ["Each mass is that of one parabolic band with as many holes and the same conductivity or Seebeck coefficient.", "While one sign of carrier conducts, the coefficient depends on how the relaxation time changes with energy, and not on its length. The second set of values has scattering in proportion to the density of states, which in doped crystals missed measurements by more, nearly always falling short, and sometimes had the wrong sign.", "The highest power factor is sought among the dopings of 10¹⁷ to 10²¹ per cm³ that give the coefficient the carriers' own sign, and leave the Fermi level within 0.5 eV of the gap.", "Doping only moves the Fermi level in the static crystal's bands, which is crude at 10²¹ per cm³. Phonon drag and polarons are left out, and whether the crystal can be so doped or so heated isn't calculated.", "The remaining notes are on the crystal's structure and ground state.", "The gap in r²SCAN+rVV10 is typically 20 to 30% too narrow, by our tests."], "caution": "Some of these results are doubtful; see the notes after them.", "values": {"net_doping_per_cm3": [1e+18, 1e+19, 1e+20, 1e+21], "seebeck_coefficient_microvolt_per_K": {"300 K": [464, 266, 84, 22], "600 K": [530, 332, 141, 36], "900 K": [574, 376, 183, 53]}, "seebeck_coefficient_with_scattering_by_density_of_states_microvolt_per_K": {"300 K": [447, 249, 65, -5], "600 K": [506, 308, 114, -19], "900 K": [541, 342, 146, -17]}, "seebeck_coefficient_by_axis_microvolt_per_K": {"a": {"300 K": [459, 262, 85, 38], "600 K": [537, 340, 157, 57], "900 K": [597, 399, 213, 75]}, "b": {"300 K": [null, null, null, 7], "600 K": [null, null, null, null], "900 K": [null, null, null, null]}, "c": {"300 K": [465, 267, 83, 0], "600 K": [526, 328, 134, 7], "900 K": [562, 363, 167, 23]}}, "conductivity_over_relaxation_time_1e18_per_ohm_m_s": {"300 K": [0.034, 0.34, 3.0, 14], "600 K": [0.029, 0.29, 2.6, 13], "900 K": [0.025, 0.25, 2.3, 12]}, "conductivity_over_relaxation_time_by_axis_1e18_per_ohm_m_s": {"a": {"300 K": [0.029, 0.28, 2.4, 23], "600 K": [0.025, 0.25, 2.2, 21], "900 K": [0.023, 0.23, 2.2, 18]}, "b": {"300 K": [null, null, null, 1.9], "600 K": [null, null, null, 1.5], "900 K": [null, null, null, null]}, "c": {"300 K": [0.074, 0.73, 6.4, 17], "600 K": [0.063, 0.62, 5.6, 17], "900 K": [0.052, 0.51, 4.6, 16]}}, "undoped_seebeck_coefficient_microvolt_per_K": {"900 K": -672}, "undoped_seebeck_coefficient_with_scattering_by_density_of_states_microvolt_per_K": {"900 K": -986}, "undoped_seebeck_coefficient_by_axis_microvolt_per_K": {"a": {"900 K": -964}, "b": {"900 K": -1154}, "c": {"900 K": 156}}, "undoped_conductivity_over_relaxation_time_1e18_per_ohm_m_s": {"900 K": 1.8e-05}, "undoped_conductivity_over_relaxation_time_by_axis_1e18_per_ohm_m_s": {"a": {"900 K": 3.2e-05}, "b": {"900 K": 7.5e-06}, "c": {"900 K": 1.6e-05}}, "undoped_carriers_of_each_sign_per_cm3": {"900 K": 160000000000000.0}, "fermi_level_below_the_valence_band_top_eV": {"300 K": [-0.08, -0.02, 0.08, 0.4], "600 K": [-0.22, -0.09, 0.06, 0.39], "900 K": [-0.37, -0.18, 0.02, 0.37]}, "conductivity_mass_in_electron_masses": {"300 K": [0.82, 0.83, 0.96, 2.0], "600 K": [0.96, 0.97, 1.1, 2.2], "900 K": [1.1, 1.1, 1.2, 2.3]}, "seebeck_mass_in_electron_masses": {"300 K": [0.79, 0.77, 0.63, 0.73], "600 K": [0.66, 0.66, 0.6, 0.6], "900 K": [0.62, 0.62, 0.6, 0.6]}, "highest_power_factor_over_relaxation_time_1e10_W_per_m_K2_s": {"300 K": 3.0, "600 K": 5.4, "900 K": 7.7}, "doping_at_that_power_factor_per_cm3": {"300 K": 3e+19, "600 K": 7e+19, "900 K": 1e+20}, "seebeck_coefficient_at_that_power_factor_microvolt_per_K": {"300 K": 173, "600 K": 174, "900 K": 174}, "gap_of_these_bands_eV": 1.96}, "structure": {"cell": {"a": 4.391, "b": 39.104, "c": 7.361}, "sites": [["Ba", "2a", 0, 0, 0], ["Ba", "4d", 0, 0.1134, 0.1506], ["Ba", "4d", 0, 0.1846, 0.6505], ["In", "4d", 0, 0.302, 0.6298], ["In", "4d", 0, 0.4458, 0.0092], ["Te", "4d", 0, 0.0893, 0.6524], ["Te", "4d", 0, 0.2407, 0.0633], ["S", "2b", 0, 0.5, 0.1831], ["S", "4d", 0, 0.3418, 0.8835], ["S", "4d", 0, 0.3474, 0.3977], ["S", "4d", 0, 0.4476, 0.6744]], "relaxed_in": "r²SCAN+rVV10", "starting_structure": "a measured one from the Crystallography Open Database"}, "ground_state": {"method": "r²SCAN+rVV10", "program": "dft", "energy_above_hull_meV_per_atom": 1, "magnetic_order": "none"}, "notes_on_the_results": {"notes": ["The bands are r²SCAN's, corrected by a fit to HSE06's own levels at 36 k-points. Near the edges the fit misses a point that is left out of it by about 3 meV, on average.", "The bands have a gap of 1.96 eV, against a gap of 1.61 eV in r²SCAN with spin–orbit coupling.", "The sums count the calculated bands' states within 1.2 eV of the band edges, with BoltzTraP2's limit on the Fermi function's argument (fd._FD_XMAX) set to 60. For the second set, our script finds the mean squared velocity at each energy in bins of 0.005 meV, on up to eight randomly shifted k-meshes.", "BoltzTraP2 interpolated the bands from 277 k-points that symmetry leaves distinct, and misses further points near the edges by about 1 meV. The crystal's lattice planes lie up to 19.6 Å apart, so each k-point near a band edge was put on a line of 16 across the zone, at right angles to those planes. As a check, the sums were repeated with lines of half as many, and with a Fourier series that is smoother from one line to the next, each time with other random shifts. That changes the given tables of Seebeck coefficients and conductivities by 4% or less, with a coefficient's size taken as at least 86 μV/K and at most 500. Any that it changes by over 5%, or doesn't give, is null, as is an axis's coefficient wherever its conductivity is. So is any mass or power factor that rests on one, or itself changes by over 10%, or whose best doping isn't settled. The values along an axis are null wherever it conducts under 2% as well as the best, since the fit's errors of a few meV can exceed the bands' own dispersion along it.", "The undoped values hang on the gap, and the coefficient above all on the assumption that electrons and holes have the same relaxation time. At 900 K they hold only for a perfect crystal, since a real one's defects can outnumber so few carriers. At 300 and 600 K so few carriers cross the gap that they aren't given.", "The values without an axis are for grains of all orientations side by side. It can conduct under 5% as well along b as it does at best, so the coefficient there is of little use."]}, "run_times": {"this_property": ["r²SCAN single point (20 atoms, 36 k-points): 30 s on 4 vCPUs (AMD EPYC).", "r²SCAN single point (20 atoms, 80 k-points): 15 s on 16 vCPUs (AMD EPYC).", "r²SCAN single point with band energies (20 atoms, 36 k-points, bands at 38 k-points): 33 s on 16 vCPUs (AMD EPYC).", "r²SCAN single point with band energies (20 atoms, 36 k-points, bands at 8 k-points): 46 s on 4 vCPUs (AMD EPYC).", "r²SCAN+SOC single point with band energies, 4 runs (20 atoms, 36 k-points): from 35 s (bands at 6 k-points) to 2.2 min (bands at 62 k-points) on 16 vCPUs (AMD EPYC), summing to 5.3 min.", "Gaussian-process model of a hybrid's correction to the bands, 3 runs: 1 to 2 s each on 4 vCPUs, summing to 4 s.", "HSE06+SOC single point with band energies, 5 runs (20 atoms, 15 k-points, bands at 6 k-points, light settings): 9.0 to 14 min each on 8 vCPUs (AMD EPYC), summing to 60 min.", "r²SCAN+SOC single point with band energies, 3 runs (20 atoms, 36 k-points, bands at 67 k-points): 4.0 to 5.5 min each on 16 vCPUs (Intel Xeon), summing to 14 min.", "BoltzTraP2, band interpolation and Boltzmann transport, 3 runs (20 atoms, 28 bands): from 20 s (150 irreducible k-points) to 41 s (277 irreducible k-points) on 4 vCPUs (AMD EPYC), summing to 97 s.", "Together these used 14 vCPU-hours."]}}